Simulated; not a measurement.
{"material": "amorphous Hf oxynitride with 43% N", "nominal_atomic_percent": {"Hf": 37.79, "N": 26.75, "O": 35.46}, "how_its_cells_were_made": "The learned potential PET-MAD-S 1.6 cooled 6 melts of about 100 atoms (starting temperature 4400 to 4500 K) at 96 to 99 K/ps, with its pressure corrected to DFT's, to 45% of their starting temperature, and then to 300 K in a few ps. VASP, in r²SCAN+rVV10 without spin, then relaxed each glass's atoms and volume at 0 K. Springs kept the hot anions from pairing. So fast a quench leaves more disorder than a real glass has, and the composition may really crystallise or unmix.", "cell": "Number 4 of 6. One cell's values scatter about the glass's.", "atoms_in_the_cell": {"Hf": 37, "N": 26, "O": 35}, "structure": {"method": "A learned potential's quench, last relaxed in r²SCAN+rVV10 by our DFT code.", "cubic_cell_side_angstrom": 10.782, "positions_angstrom": {"Hf": [[9.86, 5.39, 3.72], [6.77, 0.04, 5.07], [10.78, 10.04, 10.18], [1.73, 5.0, 0.67], [4.09, 5.56, 3.31], [5.16, 5.11, 10.31], [6.83, 6.65, 1.68], [5.97, 2.46, 7.56], [3.95, 5.51, 7.23], [1.73, 3.02, 6.95], [2.73, 8.0, 10.01], [0.83, 8.75, 7.31], [8.42, 0.25, 8.21], [2.28, 0.59, 1.68], [7.09, 5.56, 7.47], [3.48, 9.03, 5.18], [5.79, 0.15, 10.12], [1.55, 6.36, 5.37], [1.38, 8.36, 2.64], [1.39, 3.1, 3.37], [5.44, 8.25, 8.21], [9.34, 5.0, 0.45], [3.4, 2.37, 10.21], [4.02, 2.11, 4.89], [8.95, 3.06, 6.27], [7.27, 2.81, 0.16], [9.65, 8.29, 4.93], [0.84, 0.17, 4.57], [5.22, 1.93, 2.08], [6.82, 4.1, 3.98], [10.68, 5.86, 8.3], [8.34, 8.29, 9.78], [7.85, 9.78, 1.81], [3.22, 0.02, 8.02], [0.21, 2.56, 9.86], [8.99, 2.06, 2.66], [6.64, 7.53, 4.84]], "N": [[2.35, 10.0, 3.57], [9.34, 9.34, 0.58], [0.27, 7.03, 3.82], [7.1, 2.95, 2.34], [9.32, 2.89, 0.58], [2.06, 1.83, 8.59], [0.25, 1.45, 2.98], [10.63, 7.13, 6.53], [7.94, 1.25, 6.45], [5.61, 4.47, 8.3], [7.23, 5.06, 0.16], [4.07, 6.8, 9.03], [6.12, 5.99, 3.53], [6.96, 9.7, 8.84], [9.78, 9.23, 8.63], [1.59, 2.24, 0.55], [4.88, 3.59, 3.84], [7.16, 1.7, 9.12], [6.83, 0.68, 1.01], [9.0, 3.42, 4.25], [1.91, 2.05, 5.16], [0.3, 4.6, 9.97], [5.63, 6.75, 6.53], [2.54, 7.77, 6.48], [4.0, 0.7, 0.65], [5.16, 3.16, 0.29]], "O": [[5.42, 9.1, 4.54], [9.0, 4.82, 7.51], [2.2, 10.4, 6.3], [4.83, 6.19, 1.27], [8.46, 6.41, 4.98], [1.54, 9.58, 0.86], [2.66, 4.49, 2.39], [2.96, 7.39, 3.71], [9.9, 0.9, 9.52], [1.15, 7.35, 9.01], [8.72, 5.97, 2.14], [8.13, 0.33, 3.51], [10.54, 9.46, 3.43], [1.99, 6.99, 0.91], [4.63, 1.32, 8.8], [7.82, 9.08, 5.65], [5.38, 0.84, 3.79], [0.11, 4.61, 2.05], [5.27, 1.13, 6.2], [3.87, 3.28, 6.75], [3.12, 4.45, 10.15], [4.57, 9.59, 6.95], [6.81, 8.4, 0.6], [10.56, 2.74, 7.44], [1.74, 5.09, 7.32], [7.64, 8.21, 3.07], [4.26, 9.46, 9.54], [7.0, 7.02, 8.81], [9.41, 6.55, 9.8], [0.67, 4.48, 4.79], [10.5, 9.87, 5.96], [3.16, 1.96, 2.93], [3.4, 5.39, 5.23], [6.97, 3.81, 6.13], [1.81, 9.72, 8.98]]}}, "density": {"method": "The volume that VASP's r²SCAN+rVV10 gave after the learned potential's quench.", "known_error": "It was 4% from the measured density (root mean square) in 45 oxide glasses and dense films.", "g_per_cm3": 9.97}, "thermal_conductivity": {"method": "Calculated by the harmonic theory of Allen and Feldman, in r²SCAN+rVV10 without spin, by our plane-wave PAW DFT code. That relaxed the cell's atoms again at its volume, to 0.003 eV/Å, and found its force constants by perturbation theory, at 500 eV and Γ. They were interpolated to 4×4×4 wavevectors, with the long-ranged forces of the Born charges. A mode's diffusivity sums its couplings to the others by the heat flux, and we gave that sum's delta function a Gaussian's standard deviation of 1.2 meV, which is four spacings of the lower half of the modes. The modes have Bose–Einstein statistics, and the structure is frozen at every temperature. Anharmonicity, the long free paths of sound waves, any electrons' heat and a film's interfaces are left out.", "known_error": "It usually reads low, and it failed its check on films. For about 55 bulk oxide glasses at room temperature, it gave a median 0.8 of the measured value, and 0.65 to 1.1 for eight in ten. About a quarter of those were measured as diffusivities, which we multiplied by our own heat capacities. For 19 oxide and nitride films the median was 0.8 too, but that range was 0.5 to 1.6, and it predicted the changes between one laboratory's films no better than assuming none. In–Zn and In–Ga–Zn oxides read 0.45 to 0.75, and no oxide of Hf or Zr could be checked. Other temperatures are nearly unchecked, and the cold values can be much lower still, as Si₃N₄'s was at 100 K.", "at_300_k_w_per_m_k": 0.787, "along_x_y_and_z_at_300_k_w_per_m_k": [0.824, 0.787, 0.75], "by_temperature_w_per_m_k": {"100 K": 0.392, "150 K": 0.531, "200 K": 0.642, "250 K": 0.726, "300 K": 0.787, "400 K": 0.864, "500 K": 0.907, "600 K": 0.933}}, "dielectric_response": {"method": "Perturbation theory in r²SCAN+rVV10 by our DFT code, on a shifted 2×2×2 mesh, with the ions' part from the harmonic modes at Γ. One soft mode can dominate that part in a cell.", "known_error": "These weren't themselves checked against measurements. In 356 oxide cells both constants were a median 2% above those of a method in VASP, whose static constant erred by about 25% against measured oxides. That one was 1.6 to 1.8 times too high for five of nine films with much La or Zr, and only 0.4 to 0.6 of the four highest measured constants, those of Nb₂O₅, SrTa₂O₆, LaLuO₃ and a bismuth borate.", "electronic_dielectric_constant": 5.7, "static_dielectric_constant": 21.2, "mean_born_charges_e": {"Hf": 4.81, "N": -3.24, "O": -2.68}}, "run_times": ["r²SCAN+rVV10 relaxation, perturbation theory with a field and Allen–Feldman sums in our DFT code (98 atoms): 878 s on 16 vCPUs (AMD EPYC)."]}